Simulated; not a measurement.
{"formula": "TlAlW2O8", "space_group": "P-3m1", "property": "relaxed structure and formation energy", "method": {"name": "r²SCAN", "program": "our DFT code", "known_error": "On oxides and halides in our tests, it missed measured formation enthalpies by 0.07 eV per atom and volumes by 1% on average. Its competing phases and elements may have used any of our builds. Put on one zero, their energies agreed within 0.13 meV per atom in nine of ten, but about one magnetic run in fifty ended in another state."}, "notes": ["A learned potential took the relaxation's first steps, and DFT finished it. No distortion of lower symmetry was looked for, except any that an order of spins or orbitals brings, so the crystal may be unstable against one.", "The values with spin–orbit coupling rest on a further run, with no atom moved. All the others leave it out. In our tests on six compounds, our DFT code and VASP differed by 0.01 eV per atom on average in the coupling's effect on the formation energy.", "The hull is built from a list of measured and predicted phases of these elements, in the same method. Most of those were relaxed by a learned potential and then loosely by DFT, which in a few left the potential's cell as it was.", "In our tests the cohesive energies of 22 transition metals missed by 0.4 eV per atom on average, and a compound carries its elements' errors in proportion.", "Without spin–orbit coupling, which lowers free atoms of Tl, Pb, Bi and Po, the cohesive energy is too high.", "A label such as O1 counts that element's sites, in the structure's order.", "The formation energy is relative to hcp Tl, fcc Al, bcc W and O₂ molecules.", "Our list of phases has no other structure of this formula, so none was compared.", "In a wide-gap oxide of Ti, V, Nb, Ta, Mo or W, the gap in r²SCAN is typically 0 to 15% below the measured edge of absorption, by our tests.", "With spin–orbit coupling a gap in r²SCAN is usually too narrow, so it needn't be nearer the real one than the gap without."], "values": {"formation_energy_eV_per_atom": -2.364, "energy_above_hull_meV_per_atom": 18, "cohesive_energy_eV_per_atom": 6.06, "band_gap_eV": 5.18, "gap_is_direct": false, "least_direct_gap_eV": 5.2, "density_g_per_cm3": 6.07, "volume_Å3_per_atom": 16.59, "magnetic_order": "none", "formation_energy_with_spin_orbit_eV_per_atom": -2.339, "band_gap_with_spin_orbit_eV": 5.04, "least_direct_gap_with_spin_orbit_eV": 5.05, "dimensions_of_bonding": 3, "is_polar": false, "nearest_neighbours_Å": {"W–O": 1.74, "Al–O": 1.89, "Tl–O": 3.0}, "neighbours": {"Tl": "12 O (6 at 3.00 and 6 at 3.23 Å)", "Al": "6 O at 1.89 Å [AlO₆ octahedron]", "W": "4 O (1 at 1.74 and 3 at 1.79 Å) [WO₄ tetrahedron]", "O1": "1 W at 1.74 Å and 3 Tl at 3.23 Å", "O2": "1 W at 1.79 Å, 1 Al at 1.89 Å (W–O–Al 162°) and 1 Tl at 3.00 Å"}, "shortest_distances_of_other_pairs_Å": {"Al–W": 3.63, "Tl–Al": 3.69, "Tl–W": 3.81}, "lowest_mixture_of_other_formulas": [{"formula": "Tl2W4O13", "space_group": "P1", "share_of_atoms": 0.792, "formation_energy_eV_per_atom": -2.138, "structure_is_by_analogy": true}, {"formula": "Al2O3", "space_group": "R-3c", "share_of_atoms": 0.208, "formation_energy_eV_per_atom": -3.308, "structure_is_from": "the Materials Project"}], "energy_above_that_mixture_meV_per_atom": 18}, "structure": {"cell": {"a": 5.582, "c": 7.377}, "sites": [["Tl", "1a", 0, 0, 0], ["Al", "1b", 0, 0, 0.5], ["W", "2d", "1/3", "2/3", 0.2743], ["O", "2d", "1/3", "2/3", 0.0382], ["O", "6i", 0.1579, 0.8421, 0.35]], "relaxed_in": "r²SCAN", "before_relaxation": {"source": "a calculated one from the Alexandria database", "space_group": "P-3m1", "cell": {"a": 5.671, "c": 7.654}, "sites": [["Tl", "1a", 0, 0, 0], ["Al", "1b", 0, 0, 0.5], ["W", "2d", "1/3", "2/3", 0.2802], ["O", "2d", "1/3", "2/3", 0.0477], ["O", "6i", 0.1568, 0.8432, 0.3537]]}}, "notes_on_the_results": {"notes": ["Through its 12 O, Tl shares faces with 2 Al, and edges with 6 Tl and 6 W. Through its 6 O, Al shares faces with 2 Tl, and corners with 6 W. Through its 4 O, W shares edges with 3 Tl, and corners with 3 Al.", "No moments survive from a start with parallel spins.", "The band gap is indirect, from M to a point near k = (0.03, 0.11, 0.17). The least direct gap lies at A. Here k is in the reciprocal axes of the conventional cell."]}, "run_times": {"relaxation_and_ground_state": ["The learned potential PET-MAD, first guess at the structure, which DFT may not use (12 atoms): 11 s on 4 vCPUs (Intel Xeon).", "Our DFT code, r²SCAN single point, 2 runs (12 atoms): 6 s (36 k-points) and 9 s (4×4×4 k-mesh, spin-polarised) on 4 vCPUs (Intel Xeon).", "Our DFT code, r²SCAN relaxation (12 atoms, 4×4×4 k-mesh, 7 steps): 29 s on 4 vCPUs (Intel Xeon).", "Our DFT code, r²SCAN relaxation (12 atoms, 240 k-points, 2 steps): 6 s on 16 vCPUs (Intel Xeon).", "Our DFT code, r²SCAN single point with band energies, 3 runs (12 atoms, 48 k-points): from 8 s (bands at 12 k-points) to 13 s (bands at 39 k-points) on 4 vCPUs (Intel Xeon), summing to 32 s.", "Our DFT code, r²SCAN+SOC single point with band energies (12 atoms, 36 k-points, bands at 8 k-points): 15 s on 4 vCPUs (Intel Xeon).", "Our DFT code, r²SCAN+SOC single point with band energies (12 atoms, 36 k-points, with a search for the band edges over many further k-points): 9 s on 16 vCPUs (Intel Xeon).", "Together these used 11 vCPU-minutes."]}}